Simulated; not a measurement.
{"case": "Zn in place of Ga at the interface of Al(001) on GaAs(001), ending in As", "method": "The results below are calculated by density functional theory, and not measured. Each follows the name of its functional. The learned potential PET-MAD relaxed 54 starting structures. From its lowest and displacements of the best, r²SCAN in our DFT code (PAW, 500 eV, Gaussian smearing of 0.1 eV) relaxed 12 to 0.02 eV/Å on a shifted 3×3 k-mesh, and gave the listed sites' values on 5×5. The slab has a dipole correction. Its two ends are held, at the distance that PET-MAD's relaxation or else the clean cell gave, unless r²SCAN's stress across it was over 0.3 GPa and so reset that. HSE06, also in our DFT code, ran on the whole cell at r²SCAN's structures. Its value is its difference from r²SCAN on 3×3, added to r²SCAN's. Taking that on 2×2 instead moves the energies and shifts that are given by up to 0.02 eV. For 3 of HSE06's sites our DFT code warned that a state with a gap or unpaired electrons might lie lower, which wasn't pursued. Band edges are the bulk crystal's in the same functional, placed in the cell by the potential at its atoms. For the lower density, only each region's lowest site, and any undistorted rival of a distorted one, were relaxed again by r²SCAN in a wider cell, with spin where they had it and values on 3×3. The meshes leave a change of under about 0.03 eV between the densities unresolved. A site has spin only where a moment is given. Nothing has spin–orbit coupling.", "check_against_measurements": "Too few measurements were found to check this method on compounds: r²SCAN missed 5 measured shifts of the barrier, all but one by hydrogen at an unknown density, by 0.06 eV (root mean square), against 0.14 eV for guessing no change. At contacts on Si and Ge the same method failed its checks of both segregation energies and shifts. No measurement tested a segregation or partition energy at a contact on a compound, which site is lowest, the barriers themselves, or any value in HSE06 or at the lower density.", "numerical_checks": "In 24 cases at contacts, r²SCAN single points in VASP came within 0.08 eV of our DFT code's for one segregation energy each and any shift, and a finer k-mesh moved those by up to 0.04 eV. A longer search found no lower site for that energy but for a form of Se in Si that only a dense sheet can take. A slab thinner by a fifth moved four dopants' energies at one contact by up to 0.07 eV from the semiconductor's interior and 0.13 eV from the metal's.", "limits": "This is one ordered interface at 0 K, with one dopant atom in each cell. It has no steps, dislocations, vacancies, clusters or second phases, which can dominate a real sample, and nothing tests whether so much of the dopant would dissolve.", "interface": "Calculated figures here are r²SCAN's, unless another method is named. Al (fcc, space group Fm-3m, with a = 3.99 Å before straining) is laid with its (001) face on GaAs(001), and its [1 0 0] direction along the semiconductor's [1 1 0]. The semiconductor has r²SCAN's own lattice, and the contact is strained to fit it, by +0.4% both along that direction and across it. This orientation was picked because it fits a small cell, and needn't be the one in which a real film grows. The GaAs ends in a plane of 4 As. The next plane has 4 Al, and the one over it 8 Al. The bonds from the semiconductor to the contact, up to 1.2 times the sum of the covalent radii, are 8 As–Al of 2.50 Å. The slab has 29 Å of the semiconductor under 16 Å of the contact. The contact's far face is held on the strained crystal's sites, and is bare. Hydrogen closes 6 of the 8 bonds of the semiconductor's far face, and lone pairs fill the rest. The learned potential PET-MAD searched over where the contact begins and how the two lie, with single atoms of Al added or removed, and r²SCAN relaxed 10 of its lowest structures. The lowest of those was taken. Short anneals with that potential then found no lower arrangement of the same atoms. The search may have missed a lower structure, and kept only abrupt ones, so any mixing or further reaction of the two crystals is left out. The structure wasn't compared with a measured one.", "definitions": "The segregation energy is that of the cell with Zn on the lowest site found at the interface, less that with it on the lowest found in one side's interior, both in place of Ga. It is negative where the dopant prefers the interface, which reaches from about 5.2 Å under the boundary to 3.7 Å over it. The boundary is the height at which GaAs, below, meets Al. The energies in sites count from that lowest site at the interface. Every cell is neutral and has one dopant, so in an interior too the dopants form a sheet. Its carriers can pass to the other side, 1 to 2 nm away, so that reference isn't a bulk crystal's at a set Fermi level. The shift is the doped cell's barrier for electrons less the clean cell's, from the electrostatic potential at the deep atoms of each side, so that it includes any band bending in the first 1 to 2 nm. The barrier for holes changes by as much the other way. A barrier lies between the Fermi level and a band edge of bulk GaAs, and is negative where the Fermi level is in that band. It wasn't tried in place of As or Al or as an interstitial, where it may lie lower.", "warnings": ["Some of these results are doubtful; see the notes after them."], "dopant_density_in_1e14_per_cm2": 1.56, "segregation_energy_eV": {"from the interior of GaAs": {"r2SCAN": -0.43, "HSE06": -0.54}}, "electron_barrier_shift_eV": {"r2SCAN": 0.44, "HSE06": 0.53}, "lowest_site_at_the_interface": {"relaxed_in": "r2SCAN", "place": "the second atomic layer of GaAs", "sort": "in place of Ga", "height_over_the_boundary_A": -2.2, "neighbours": "4 As at 2.42 to 2.47 Å", "replaces_atom": 74}, "barriers_eV": {"r2SCAN": {"clean": {"for electrons": 0.47, "for holes": 0.49}, "doped": {"for electrons": 0.91, "for holes": 0.05}}, "HSE06": {"clean": {"for electrons": 0.69, "for holes": 0.66}, "doped": {"for electrons": 1.22, "for holes": 0.13}}}, "at_a_lower_density_in_r2SCAN": {"dopant_density_in_1e14_per_cm2": 0.78, "segregation_energy_eV": {"from the interior of GaAs": null}, "electron_barrier_shift_eV": null, "neighbours_at_the_interface": "4 As at 2.43 to 2.47 Å"}, "sites": [{"relaxed_in": "r2SCAN", "place": "the interior of GaAs", "sort": "in place of Ga", "height_over_the_boundary_A": -13.5, "neighbours": "4 As at 2.43 Å", "replaces_atom": 39, "counts_as_the_interface": false, "energy_eV": {"r2SCAN": 0.43, "HSE06": 0.54}, "raises_the_upper_ends_levels_against_the_lowers_by_eV": {"r2SCAN": -0.54}}, {"relaxed_in": "r2SCAN", "place": "the sixth atomic layer of GaAs", "sort": "in place of Ga", "height_over_the_boundary_A": -7.8, "neighbours": "4 As at 2.42 to 2.43 Å", "replaces_atom": 43, "counts_as_the_interface": false, "energy_eV": {"r2SCAN": 0.31}, "raises_the_upper_ends_levels_against_the_lowers_by_eV": {"r2SCAN": -0.5}}, {"relaxed_in": "r2SCAN", "place": "the fourth atomic layer of GaAs", "sort": "in place of Ga", "height_over_the_boundary_A": -5.0, "neighbours": "4 As at 2.42 to 2.44 Å", "replaces_atom": 72, "counts_as_the_interface": true, "energy_eV": {"r2SCAN": 0.19, "HSE06": 0.23}, "electron_barrier_shift_eV": {"r2SCAN": 0.52, "HSE06": 0.69}}, {"relaxed_in": "r2SCAN", "place": "the second atomic layer of GaAs", "sort": "in place of Ga", "height_over_the_boundary_A": -2.2, "neighbours": "4 As at 2.42 to 2.47 Å", "replaces_atom": 74, "counts_as_the_interface": true, "energy_eV": {"r2SCAN": 0.0, "HSE06": 0.0}, "electron_barrier_shift_eV": {"r2SCAN": 0.44, "HSE06": 0.53}}], "change_in_an_electrons_potential_energy": {"about": "In r²SCAN, with the dopant on that lowest site: the median over the other atoms in slices of 4 Å, against the deep atoms of GaAs.", "height_over_the_boundary_A": [-29, -26, -22, -18, -14, -10, -6, -2, 2, 6, 10, 14, 17], "eV": [0.0, 0.0, 0.0, 0.0, 0.0, 0.01, 0.02, -0.06, -0.42, -0.44, -0.44, -0.44, -0.44]}, "why_null": ["For the lower density's energy from GaAs and the lower density's shift: the wider cell rearranged away from the dopant."], "structures": {"about": "Cartesian positions in Å, both relaxed in r²SCAN. The doped one has the lowest site at the interface, and began from PET-MAD's relaxed structure. Atoms count from 1.", "cell": [[8.0141, 0.0, 0.0], [0.0, 8.0141, 0.0], [0.0, 0.0, 59.9355]], "boundary_z": 36.67, "held_atoms": [1, 2, 8, 9, 15, 16, 22, 23, 29, 30, 31, 32, 33, 34, 122, 123, 127, 128, 132, 133, 137, 138, 142, 143, 147, 148, 152, 153, 157, 158], "clean": ["As 3.995 6.069 7.632", "Ga 6.172 2.026 9.239", "As 5.999 4.025 10.653", "Ga 8.002 7.999 12.073", "As 8.002 2.008 13.477", "Ga 2.000 6.017 14.912", "As 1.991 0.006 16.332", "As 3.995 1.874 8.020", "Ga 5.825 6.033 9.238", "As 5.998 0.018 10.654", "Ga 8.002 4.032 12.074", "As 8.002 6.016 13.508", "Ga 1.982 2.010 14.912", "As 1.991 4.013 16.332", "As 8.002 5.881 8.020", "Ga 1.818 2.026 9.239", "As 1.991 4.025 10.653", "Ga 3.995 0.025 12.075", "As 3.995 2.009 13.508", "Ga 5.989 6.017 14.912", "As 5.998 0.006 16.332", "As 8.002 2.061 7.632", "Ga 2.165 6.033 9.238", "As 1.992 0.018 10.654", "Ga 3.995 3.992 12.073", "As 3.995 6.015 13.478", "Ga 6.007 2.010 14.912", "As 5.998 4.013 16.332", "H 3.995 4.561 7.507", "H 3.995 0.508 7.383", "H 3.995 2.656 6.738", "H 8.002 6.661 6.736", "H 8.002 4.514 7.386", "H 8.002 0.553 7.507", "Ga 3.995 4.011 17.752", "As 3.994 6.016 19.169", "Ga 5.999 2.009 20.591", "As 5.998 4.013 22.011", "Ga 8.001 0.006 23.431", "As 8.001 2.009 24.850", "Ga 1.991 6.016 26.270", "As 1.990 0.006 27.690", "Ga 3.994 4.013 29.109", "Ga 3.995 0.008 17.752", "As 3.994 2.010 19.173", "Ga 5.997 6.017 20.591", "As 5.998 0.006 22.011", "Ga 8.001 4.013 23.431", "As 8.001 6.016 24.851", "Ga 1.990 2.009 26.270", "As 1.990 4.013 27.690", "Ga 3.994 0.006 29.109", "Ga 8.002 4.015 17.752", "As 8.001 6.017 19.173", "Ga 1.990 2.009 20.591", "As 1.991 4.013 22.011", "Ga 3.994 0.006 23.431", "As 3.994 2.009 24.851", "Ga 5.997 6.016 26.270", "As 5.997 0.006 27.690", "Ga 8.001 4.013 29.109", "Ga 8.002 0.004 17.751", "As 8.001 2.009 19.169", "Ga 1.992 6.017 20.591", "As 1.991 0.006 22.011", "Ga 3.994 4.013 23.431", "As 3.994 6.016 24.850", "Ga 5.998 2.009 26.270", "As 5.997 4.013 27.690", "Ga 8.001 0.006 29.109", "As 3.994 6.016 30.529", "Ga 5.997 2.009 31.949", "As 5.997 4.013 33.367", "Ga 8.000 0.005 34.785", "As 8.000 2.009 36.229", "Al 8.000 2.008 39.719", "Al 5.996 2.008 41.688", "Al 3.992 2.008 43.613", "Al 3.993 6.015 39.719", "Al 3.992 0.005 41.652", "Al 1.989 0.005 43.620", "Al 1.989 2.009 37.740", "As 3.994 2.009 30.529", "Ga 5.997 6.016 31.949", "As 5.997 0.006 33.367", "Ga 8.000 4.012 34.785", "As 8.000 6.016 36.229", "Al 5.996 0.005 39.626", "Al 5.996 6.015 41.688", "Al 3.992 6.015 43.613", "Al 5.996 4.012 39.626", "Al 3.992 4.012 41.652", "Al 1.989 4.012 43.620", "Al 1.989 6.016 37.740", "As 8.001 6.016 30.529", "Ga 1.990 2.009 31.949", "As 1.990 4.013 33.367", "Ga 3.993 0.005 34.785", "As 3.993 2.009 36.229", "Al 3.993 2.008 39.719", "Al 1.989 2.008 41.688", "Al 7.999 2.008 43.613", "Al 1.989 0.005 39.626", "Al 7.999 0.005 41.652", "Al 5.996 0.005 43.620", "Al 5.997 2.009 37.740", "As 8.001 2.009 30.529", "Ga 1.990 6.016 31.949", "As 1.990 0.006 33.367", "Ga 3.993 4.012 34.785", "As 3.993 6.016 36.229", "Al 1.989 4.012 39.626", "Al 1.989 6.015 41.688", "Al 7.999 6.015 43.613", "Al 8.000 6.015 39.719", "Al 7.999 4.012 41.652", "Al 5.996 4.012 43.620", "Al 5.996 6.016 37.740", "Al 5.996 2.008 45.585", "Al 3.992 2.008 47.532", "Al 1.988 2.008 49.483", "Al 7.998 2.008 51.447", "Al 6.001 2.008 53.435", "Al 3.992 0.005 45.579", "Al 1.988 0.005 47.539", "Al 7.999 0.005 49.479", "Al 5.995 0.004 51.447", "Al 3.997 0.004 53.435", "Al 5.996 6.015 45.585", "Al 3.992 6.015 47.532", "Al 1.988 6.015 49.483", "Al 7.998 6.015 51.447", "Al 6.001 6.015 53.435", "Al 3.992 4.012 45.579", "Al 1.988 4.012 47.539", "Al 7.999 4.012 49.479", "Al 5.995 4.011 51.447", "Al 3.997 4.011 53.435", "Al 1.988 2.008 45.585", "Al 7.999 2.008 47.532", "Al 5.995 2.008 49.483", "Al 3.991 2.008 51.447", "Al 1.994 2.008 53.435", "Al 7.999 0.005 45.579", "Al 5.995 0.005 47.539", "Al 3.991 0.005 49.479", "Al 1.988 0.004 51.447", "Al 8.004 0.004 53.435", "Al 1.988 6.015 45.585", "Al 7.999 6.015 47.532", "Al 5.995 6.015 49.483", "Al 3.991 6.015 51.447", "Al 1.994 6.015 53.435", "Al 7.999 4.012 45.579", "Al 5.995 4.012 47.539", "Al 3.991 4.012 49.479", "Al 1.988 4.011 51.447", "Al 8.004 4.011 53.435"], "doped": ["As 3.995 6.069 7.716", "Ga 6.172 2.026 9.323", "As 5.998 4.025 10.736", "Ga 8.002 7.999 12.154", "As 8.002 2.008 13.557", "Ga 2.000 6.017 14.990", "As 1.991 0.006 16.408", "As 3.995 1.874 8.104", "Ga 5.825 6.033 9.322", "As 5.998 0.018 10.736", "Ga 8.002 4.032 12.156", "As 8.002 6.016 13.588", "Ga 1.982 2.010 14.990", "As 1.991 4.013 16.408", "As 8.002 5.881 8.104", "Ga 1.818 2.026 9.323", "As 1.991 4.025 10.736", "Ga 3.995 0.025 12.156", "As 3.995 2.009 13.588", "Ga 5.989 6.017 14.990", "As 5.998 0.006 16.408", "As 8.002 2.061 7.717", "Ga 2.165 6.033 9.323", "As 1.991 0.018 10.736", "Ga 3.995 3.992 12.154", "As 3.995 6.015 13.557", "Ga 6.007 2.010 14.990", "As 5.998 4.013 16.408", "H 3.995 4.561 7.591", "H 3.995 0.508 7.467", "H 3.995 2.656 6.822", "H 8.002 6.661 6.820", "H 8.002 4.514 7.470", "H 8.002 0.553 7.591", "Ga 3.994 4.011 17.826", "As 3.994 6.016 19.242", "Ga 5.998 2.010 20.663", "As 5.997 4.013 22.081", "Ga 8.001 0.005 23.497", "As 8.001 2.008 24.916", "Ga 1.989 6.017 26.336", "As 1.990 0.006 27.755", "Ga 3.994 4.013 29.162", "Ga 3.994 0.008 17.827", "As 3.994 2.010 19.246", "Ga 5.996 6.016 20.663", "As 5.997 0.006 22.080", "Ga 8.001 4.013 23.499", "As 8.001 6.018 24.916", "Ga 1.989 2.008 26.336", "As 1.987 4.013 27.751", "Ga 3.994 0.006 29.175", "Ga 8.001 4.015 17.827", "As 8.001 6.016 19.247", "Ga 1.990 2.010 20.663", "As 1.991 4.013 22.081", "Ga 3.994 0.006 23.500", "As 3.994 2.009 24.918", "Ga 5.998 6.017 26.336", "As 5.998 0.006 27.755", "Ga 8.001 4.013 29.176", "Ga 8.001 0.004 17.826", "As 8.001 2.009 19.243", "Ga 1.992 6.016 20.663", "As 1.991 0.006 22.080", "Ga 3.994 4.013 23.500", "As 3.994 6.017 24.918", "Ga 5.999 2.008 26.336", "As 6.000 4.013 27.751", "Ga 8.001 0.006 29.176", "As 3.994 6.008 30.584", "Ga 5.991 1.985 32.010", "As 6.010 4.013 33.417", "Zn 7.999 0.006 34.847", "As 8.000 2.007 36.286", "Al 8.000 2.006 39.705", "Al 5.998 2.007 41.694", "Al 3.992 2.008 43.614", "Al 3.993 6.020 39.712", "Al 3.992 0.005 41.651", "Al 1.987 0.005 43.625", "Al 1.993 2.037 37.723", "As 3.994 2.017 30.584", "Ga 5.991 6.040 32.010", "As 6.031 0.006 33.438", "Ga 8.000 4.013 34.860", "As 8.000 6.019 36.286", "Al 5.998 0.005 39.630", "Al 5.998 6.018 41.694", "Al 3.992 6.016 43.614", "Al 5.992 4.012 39.656", "Al 3.992 4.012 41.657", "Al 1.988 4.012 43.625", "Al 1.993 5.988 37.723", "As 8.001 6.016 30.595", "Ga 1.997 1.985 32.010", "As 1.977 4.013 33.416", "Ga 3.993 0.006 34.741", "As 3.993 1.998 36.243", "Al 3.993 2.004 39.712", "Al 1.986 2.007 41.694", "Al 7.999 2.008 43.614", "Al 1.987 0.005 39.630", "Al 7.999 0.005 41.651", "Al 5.997 0.005 43.625", "Al 5.993 2.037 37.723", "As 8.001 2.010 30.595", "Ga 1.997 6.041 32.010", "As 1.955 0.006 33.438", "Ga 3.993 4.013 34.799", "As 3.993 6.027 36.243", "Al 1.993 4.012 39.656", "Al 1.986 6.018 41.694", "Al 7.999 6.016 43.614", "Al 8.000 6.018 39.705", "Al 7.999 4.012 41.656", "Al 5.996 4.012 43.625", "Al 5.993 5.987 37.723", "Al 5.996 2.009 45.585", "Al 3.992 2.008 47.534", "Al 1.988 2.009 49.488", "Al 7.998 2.008 51.447", "Al 6.001 2.008 53.436", "Al 3.992 0.005 45.579", "Al 1.988 0.005 47.541", "Al 7.999 0.005 49.482", "Al 5.995 0.005 51.447", "Al 3.997 0.005 53.436", "Al 5.996 6.015 45.585", "Al 3.992 6.015 47.534", "Al 1.988 6.015 49.488", "Al 7.998 6.015 51.447", "Al 6.001 6.015 53.436", "Al 3.992 4.012 45.579", "Al 1.987 4.012 47.542", "Al 7.999 4.012 49.482", "Al 5.995 4.012 51.447", "Al 3.997 4.012 53.436", "Al 1.988 2.009 45.585", "Al 7.999 2.007 47.536", "Al 5.995 2.009 49.488", "Al 3.991 2.008 51.447", "Al 1.994 2.008 53.436", "Al 7.999 0.005 45.579", "Al 5.996 0.005 47.541", "Al 3.992 0.005 49.480", "Al 1.988 0.005 51.447", "Al 8.004 0.005 53.436", "Al 1.988 6.015 45.585", "Al 7.999 6.017 47.536", "Al 5.995 6.015 49.488", "Al 3.991 6.015 51.447", "Al 1.994 6.015 53.436", "Al 7.999 4.012 45.578", "Al 5.996 4.012 47.542", "Al 3.992 4.012 49.480", "Al 1.988 4.012 51.447", "Al 8.004 4.012 53.436"]}, "notes_on_the_results": {"warnings": ["In r²SCAN a site about halfway to the interior of GaAs differs from the like site there by −0.12 eV, so that reference depends on its depth or its neighbours."]}, "run_times": ["r²SCAN relaxation in our DFT code, 14 runs (158 atoms): 263 to 645 s each on 16 vCPUs (AMD EPYC, Intel Xeon).", "search of the dopant's sites with the learned potential PET-MAD (158 atoms): 226 s on 16 vCPUs (AMD EPYC).", "r²SCAN single point in our DFT code, 16 runs (158 atoms): 71 to 500 s each on 16 vCPUs (AMD EPYC).", "HSE06 single point in our DFT code, 4 runs (158 atoms): 449 to 805 s each on 60 vCPUs (Intel Xeon).", "HSE06 single point in our DFT code, 4 runs (158 atoms): 121 to 201 s each on 32 vCPUs (AMD EPYC).", "r²SCAN relaxation in our DFT code, 6 runs (316 atoms): 378 to 601 s each on 32 vCPUs (AMD EPYC).", "r²SCAN single point in our DFT code, 3 runs (316 atoms): 181 to 491 s each on 32 vCPUs (AMD EPYC).", "r²SCAN band edges of a bulk crystal in our DFT code, 2 runs (2 atoms): 5 to 7 s each on 16 vCPUs (AMD EPYC).", "HSE06 band edges of a bulk crystal in our DFT code (2 atoms): 8 s on 16 vCPUs (AMD EPYC)."]}